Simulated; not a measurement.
{"property": "adsorption energy", "adsorbate": "SiBr4", "adsorbate_name": "silicon tetrabromide", "adsorbate_formula": "Br4Si", "surface": "a free monolayer of MoS₂", "series": ["Adsorption of the compounds SiX4 on a free monolayer of MoS₂, changing the ligands"], "definition": "The energy of the slab with one adsorbate, less those of the relaxed clean slab and the free adsorbate, so that a negative one means binding. It has no zero-point, thermal or spin–orbit term.", "method": "Plane-wave PAW DFT, with a dipole correction and Gaussian smearing of 0.01 eV, extrapolated to none. r²SCAN+rVV10 relaxed the slabs at a cutoff of 570 eV with a shifted 2×2 mesh. rev-vdW-DF2, RPBE-D3, HSE06-D3 and ωB97M-V are self-consistent single points on those structures, at 510 eV (570 for ωB97M-V). D3 is the dftd3 library's, with zero damping for RPBE and Becke–Johnson damping for HSE06. The free adsorbate is in a box, at Γ. The DFT code's cutoffs are the middle of a smooth edge, and its single points have its search for lower electronic states. The slab's runs have no spin, and that with the adsorbate was tested for a magnetic state.", "slab": "The sheet has the bulk crystal's lattice, and one atom is held so that it can't drift. Its cell has 32 S and 16 Mo, and one adsorbate on one side, which is 0.72 per nm².", "search": "The learned potential PET-MAD with D3 and another learned potential proposed poses from 208 starts and 48 further moves. DFT took a few steps in 5 trials, and went on to relax 4. The search was for the whole molecule, and didn't look for its reactions, whose products may lie much lower. Starts were put in contact, so a barrier may lie between the gas and a structure here.", "known_errors": "Against 9 measured energies of hydrocarbons, N₂ and CO on graphite or graphene, r²SCAN+rVV10 passed our check. It missed them by 0.01 eV on average (3% of their mean), and changes between like cases by 0.02 eV (7%). The other methods' errors in the energies were 6% in rev-vdW-DF2 and 6% in RPBE-D3. None of those adsorbates had Br or Si, so this case counts as unchecked. In 76 adsorptions of molecules on silicon and, less often, its oxide and nitride, mostly weak ones, the mean differences from our values corrected to CCSD(T) were 8% (0.05 eV) for r²SCAN+rVV10, 10% for rev-vdW-DF2, 12% for ωB97M-V, 15% for RPBE-D3 and 17% for HSE06-D3. In 70 random cases, two searches that were at least as thorough as this one differed by over 0.05 eV in five (by up to 1.2 eV, or about 50%), and in a sixth only one of them found a minimum with the molecule whole. So a lower structure is missed in a few per cent or more. In 25 cases, 1.3 to 2 times the area moved the energy by 0.02 eV on average (1%), and 0.19 at most. In 27 cases on nine crystalline faces, a slab half as thick again moved it by 0.01 eV on average (1%) and 0.08 at most, but on rutile TiO₂(110) the thickness moved it by up to 0.3 eV (12%).", "adsorption_energy_eV": {"r²SCAN+rVV10": -0.45, "rev-vdW-DF2": -0.44, "RPBE-D3": -0.53, "HSE06-D3": -0.79, "ωB97M-V": -0.57}, "agreement": "The 5 functionals agree on the sign. They span 0.35 eV, or 78% of r²SCAN+rVV10's value.", "in_r²SCAN+rVV10": {"geometry": {"about": "A bond here is a distance within 0.4 Å of the sum of two covalent radii, or 0.3 Å with H.", "binding": "No atom of it is within bonding distance of the surface, and it has no ordinary hydrogen bond.", "pair_that_comes_nearest_to_a_bond_ang": {"adsorbate Br to surface S": 3.7}, "height_of_its_lowest_Br_over_the_outermost_S_ang": 3.33, "its_most_changed_bonds_free_and_adsorbed_ang": {"Br–Si": [[2.194, 2.196], [2.194, 2.196], [2.194, 2.196], [2.194, 2.193]]}, "largest_move_in_the_slab_but_for_H_ang": {"S": 0.01}, "shortest_distance_to_its_periodic_images_ang": 9.11}, "parts_of_the_energy_eV": {"straining_the_slab": 0.0, "straining_the_adsorbate": 0.0, "joining_the_two_in_those_shapes": -0.45}, "rVV10's_term_within_the_whole_eV": -0.35, "bader_charges_e": {"net_on_the_adsorbate's_atoms": 0.01}, "dipole_of_the_free_adsorbate_debye": 0.01, "shift_of_the_vacuum_level_on_adsorption_eV": -0.07, "vibrations": {"about": "Harmonic and unscaled. The slab is fixed. Modes against the surface are rough, and those under 100 cm⁻¹ aren't listed.", "free_per_cm": [489, 486, 486, 244, 134, 134, 134], "adsorbed_per_cm": [490, 479, 479, 244, 134, 134, 133], "change_of_zero_point_energy_on_adsorption_eV": 0.01}, "structure": {"about": "In Å, from the slab's nearest atom, with z along the outward normal.", "cell_ang": [[12.693, 0.0, 0.0], [-6.346, 10.992, 0.0], [0.0, 0.0, 24.0]], "adsorbate": ["Si -3.18 1.83 4.07", "Br -3.18 3.90 3.34", "Br -3.17 1.83 6.27", "Br -4.97 0.80 3.34", "Br -1.38 0.80 3.34"], "nearest_atoms_of_the_slab": ["S 0.00 0.00 0.00", "S -3.18 5.50 0.00", "S -6.35 0.00 0.00", "S -3.18 0.00 0.00", "S -1.59 2.75 0.00", "S -4.76 2.75 0.00", "S -1.59 -2.75 0.00", "S 1.58 2.75 0.00", "S -6.35 5.50 0.00", "S 0.00 5.50 0.00"]}}, "orbital_levels_from_the_vacuum_eV": {"about": "A thin slab's edges differ from a thick crystal's, and may be those of either face. An empty level within 1.2 eV of the vacuum is left out.", "r²SCAN+rVV10": {"clean_slab_over_the_whole_zone": {"highest_filled": -6.16, "lowest_empty": -4.4}, "free_adsorbate": {"highest_filled": -7.7, "lowest_empty": -2.33}, "clean_slab_on_the_mesh": {"highest_filled": -6.19, "lowest_empty": -4.34}, "with_the_adsorbate_on_the_mesh": {"highest_filled": -6.1, "lowest_empty": -4.27, "shares_of_those_on_the_adsorbate": [0.01, 0.0]}}, "HSE06": {"clean_slab_over_the_whole_zone": {"highest_filled": -6.38, "lowest_empty": -4.23}, "free_adsorbate": {"highest_filled": -8.27, "lowest_empty": -2.16}, "clean_slab_on_the_mesh": {"highest_filled": -6.44, "lowest_empty": -4.16}, "with_the_adsorbate_on_the_mesh": {"highest_filled": -6.39, "lowest_empty": -4.12, "shares_of_those_on_the_adsorbate": [0.01, 0.0]}}}, "runs_below": "They are those on the slab with its adsorbate, and any that ran out of memory. The references' had like inputs, and are left out with their warnings. The first steps were stopped after six on purpose, which the DFT code can call a failure.", "run_times": ["relaxations with a learned potential, and not DFT (53 atoms): 13 s on one shared H100.", "search for poses with the learned potential PET-MAD-S 1.6.0 and D3 (53 atoms): 382 s on 16 vCPUs (AMD EPYC).", "r²SCAN+rVV10 first steps from several poses in the DFT code, 2 runs (53 atoms): 276 to 787 s each on 8 vCPUs (Intel Xeon).", "r²SCAN+rVV10 forces at displaced structures, for vibrations, in the DFT code (53 atoms): 1,640 s on 8 vCPUs (Intel Xeon).", "r²SCAN+rVV10 single point, 2 runs (53 atoms): 400 to 637 s each on 8 vCPUs (AMD EPYC).", "rev-vdW-DF2 and RPBE single points (53 atoms): 60 s on 8 vCPUs (AMD EPYC).", "HSE06 single point (53 atoms): 1,647 s on 8 vCPUs (Intel Xeon).", "run in the DFT code that needed more memory: 4,030 s on 8 vCPUs (Intel Xeon).", "ωB97M-V single point (53 atoms): 1,978 s on 16 vCPUs (Intel Xeon)."]}